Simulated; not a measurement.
{"formula": "SiC3H9Cl", "space_group": "P2_1/m", "property": "spin–orbit splittings at the band edges", "method": {"name": "r²SCAN with spin–orbit coupling", "program": "dft", "known_error": "In our tests on 11 semiconductors with no atom heavier than tellurium, r²SCAN's split-off energies were typically 5% under the measured ones (in Carrier and Wei, arXiv:cond-mat/0403409), while its gaps are usually too narrow, and its spin splittings have had only one test against measurement (Sakano et al., arXiv:1205.3005)."}, "notes": ["The bands, and so the gap, were made self-consistent with spin–orbit coupling, with no atom moved.", "The crystal has an inversion, which with time reversal keeps every level twofold, so no band's spins are split.", "The remaining notes are on the crystal's structure and ground state.", "In a crystal of molecules, the gap in r²SCAN+rVV10 was typically 35 to 45% narrower than by G₀W₀ in our tests."], "structure": {"cell": {"a": 6.113, "b": 7.554, "c": 6.532, "beta": 91.5}, "sites": [["Si", "2e", 0.1778, 0.25, 0.3184], ["C", "2e", 0.2688, 0.25, 0.5915], ["C", "4f", 0.2597, 0.0457, 0.1827], ["H", "2e", 0.4475, 0.25, 0.6032], ["H", "4f", 0.1971, 0.0441, 0.0247], ["H", "4f", 0.2099, 0.1323, 0.6697], ["H", "4f", 0.2005, 0.5726, 0.26], ["H", "4f", 0.4382, 0.0379, 0.1796], ["Cl", "2e", 0.8322, 0.25, 0.3176]], "relaxed_in": "r²SCAN+rVV10", "starting_structure": "a measured one from the Crystallography Open Database"}, "values": {"r²SCAN_gap_without_the_coupling_eV": 6.48, "r²SCAN_gap_with_the_coupling_eV": 6.48, "valence_top_at": "Γ", "conduction_bottom_at": "Γ", "valence_spin_splitting_meV": 0, "valence_spin_splitting_coefficient_α_eV_Å": 0, "conduction_spin_splitting_meV": 0, "conduction_spin_splitting_coefficient_α_eV_Å": 0}, "ground_state": {"method": "r²SCAN+rVV10", "program": "dft", "energy_above_hull_meV_per_atom": 10, "magnetic_order": "none"}, "notes_on_the_results": {"notes": ["Without the coupling, neither edge is a threefold level that lies clear of the other bands, so no split-off energy is given.", "The remaining notes are on the crystal's structure and ground state.", "Its volume ends 8% smaller than in the measured structure from which it began. The calculation leaves out thermal and zero-point expansion."]}, "run_times": {"this_property": ["r²SCAN single point (28 atoms, 36 k-points): 8 s on 4 vCPUs (AMD EPYC).", "r²SCAN single point (28 atoms, 144 k-points): 7 s on 16 vCPUs (AMD EPYC).", "r²SCAN single point with band energies, 2 runs (28 atoms, 36 k-points): 7 s (bands at 20 k-points) and 11 s (bands at 98 k-points) on 16 vCPUs (AMD EPYC).", "r²SCAN+SOC single point with band energies (28 atoms, 36 k-points, with a search for the band edges over many further k-points): 11 s on 16 vCPUs (AMD EPYC).", "Together these used 10 vCPU-minutes."]}}